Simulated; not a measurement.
{"material": "Pnnm NiSb₂(101) on Pm-3m BaNbO₃(100)", "family": "joints between two conductors", "design": {"substrate": "BaNbO3", "film": "NiSb2", "fit": 1}, "method": "One abrupt interface between two stoichiometric slabs in vacuum, at 0 K, with the film strained to the substrate. Indices are on the axes of each space group's standard setting. Each crystal was relaxed beforehand in r²SCAN+rVV10 in VASP. The learned potential PET-MAD ranked its faces and endings, and with D3 chose the arrangement, and but for magnetic metals and some other magnets set the film's thinning and inner displacements and each slab's far face, which DFT holds as they are. r²SCAN+rVV10 in our DFT code (PAW, 480 eV, dipole correction) relaxed up to 6 Å on each side of the interface, and the same atoms of each slab alone, for up to three pairs of endings. The values are those of the pair with the highest work of separation less the cost of its two cuts, which is the potential's less what the bare slabs gain in DFT.", "check_against_measurements": {"summary": "The works were compared with published values for 30 pairs. The 6 pairs of solid elements, whose values rest on estimated surface energies, were 0.27 J/m² off (root mean square), but the 24 of a metal on a carbide, nitride or boride, mostly measured as liquid drops and then raised by 28% (the median by which the solid metals' calculated surface energies exceed their liquids' measured surface tensions), were 1.3 J/m² too high on average, and their differences hardly beat predicting none (1.15 against 1.26 J/m²). The work functions of 41 faces, nearly all of elements, were 0.31 eV off, and 0.11 eV too low on average. Works between other compounds, and the distance, are unchecked. About a fifth of the library was added after this comparison: most of its magnets, ordered alloys and semimetals, every crystal of over 24 atoms, and those with Pr, Nd or a noble gas.", "properties": {"work of separation": {"bar": "missed, with an error in a change of 1.18 J/m², against a bar of 0.45 and 1.44 for predicting no change", "least_change_taken_as_resolved": "1.45 J/m²"}, "contact potential": {"bar": "missed, with an error in a change of 0.41 eV, against a bar of 0.30 and 0.82 for predicting no change", "least_change_taken_as_resolved": "0.45 eV"}}}, "warnings": ["BaNbO₃ is taken to have no magnetic order, and so has no spin here, whether or not r²SCAN would give it a moment.", "Nothing tests how far the two crystals would react in time, or whether this interface could be grown. Other faces, endings or oxygen contents can give very different values."], "caution": "Some of these results are doubtful; see the notes after them.", "substrate": {"formula": "BaNbO3", "space_group": "Pm-3m", "lattice_lengths_A": [4.087, 4.087, 4.087], "face": "(100)", "cells_in_the_ending": 1, "outer_planes_before_relaxing": "BaO, NbO₂ at 2.0 Å", "on_the_relaxed_bare_face": "each element's outermost atom lies at a depth of 0.0 Å for O, 0.0 Å for Ba and 2.0 Å for Nb", "bare_work_function_eV": 2.26}, "film": {"formula": "NiSb2", "space_group": "Pnnm", "lattice_lengths_A": [5.172, 6.294, 3.848], "face": "(101)", "cells_in_the_ending": 1, "outer_planes_before_relaxing": "Sb₂, Ni₂ at 0.7 Å, Sb₂ at 1.4 Å", "on_the_relaxed_bare_face": "each element's outermost atom lies at a depth of 0.0 Å for Sb and 0.8 Å for Ni", "note": "The lattice lengths are the unstrained crystal's, and the bare levels the strained film's.", "bare_work_function_eV": 4.69}, "fit": "2 cells of NiSb₂(101) on 5 of BaNbO₃(100), with [11-1] along [012], in 83.5 Å² and 123 atoms; the film is strained by +2.7% and +0.2% in the plane and −0.9% along its normal", "values": {"work_of_separation_J_per_m2": 1.31, "shortest_distance_across_A": 3.47, "contact_potential_eV": 2.43}, "standard_errors": {}, "definitions": {"work_of_separation_J_per_m2": "The energy to part the interface into two relaxed slabs, with the film still strained.", "shortest_distance_across_A": "The shortest distance between an atom of the substrate and one of the film.", "contact_potential_eV": "The film's work function less the substrate's, on the bare faces that join."}, "search": ["the learned potential PET-MAD, with D3's dispersion, relaxed 32 placings of 2 pairs of endings, and has a work of separation of 1.35 J/m² for this one", "BaNbO₃ ends, before relaxing and in one cell of its face, in BaO, NbO₂ at 2.0 Å", "NiSb₂ ends, before relaxing and in one cell of its face, in Sb₂, Ni₂ at 0.7 Å, Sb₂ at 1.4 Å"], "other_endings": ["in the same DFT with BaNbO₃ ending in NbO₂, BaO at 2.0 Å, which ranks 0.29 J/m² behind: contact potential +2.29 eV and work of separation 1.03 J/m², with a bare work function of 2.40 eV for BaNbO₃ and Sb–Nb nearest across (its joined cell's furthest atom, of Sb, moved 1.23 Å; less sure, for a rearranged joined cell and a slab that may have changed form)"], "bonding": "shortest distance across 3.47 Å (Sb–Ba, the film's atom first); contacts within 1.17 times their covalent radii and 0.7 Å of both atoms' shortest: Sb–Ba 10.8 per nm² at 3.47–4.07 Å, Ni–Ba 1.2 per nm² at 3.56 Å", "structure": {"cell_A": [[4.087, 8.174, 0.0], [-8.174, 4.087, 0.0], [0.0, 0.0, 36.0]], "symbols": "Nb O O Ba O Nb O O Ba O Nb O O Ba O Nb O O Ba O Nb O O Ba O Nb O O Ba O Nb O O Ba O Nb O O Ba O Nb O O Ba O Nb O O Ba O Nb O O Ba O Nb O O Ba O Nb O O Ba O Nb O O Ba O Nb O O Ba O Sb Sb Ni Ni Sb Sb Sb Sb Ni Ni Sb Sb Sb Sb Ni Ni Sb Sb Sb Sb Ni Ni Sb Sb Sb Sb Ni Ni Sb Sb Sb Sb Ni Ni Sb Sb Sb Sb Ni Ni Sb Sb Sb Sb Ni Ni Sb Sb", "substrate_atoms": 75, "positions_from_the_learned_potential_A": [[-2.04, 6.13, 6.6], [-4.09, 6.13, 6.53], [-2.05, 4.09, 6.53], [-4.09, 4.09, 8.49], [-2.04, 6.13, 8.53], [-2.04, 6.13, 10.59], [-4.09, 6.13, 10.59], [-2.04, 4.09, 10.59], [-4.09, 4.08, 12.66], [-2.04, 6.15, 12.62], [-2.05, 6.12, 14.73], [-4.08, 6.14, 14.65], [-2.04, 4.09, 14.6], [-4.04, 4.0, 17.06], [-2.02, 6.04, 16.62], [-2.04, 10.22, 6.6], [-4.09, 10.22, 6.53], [-2.05, 8.17, 6.53], [-4.09, 8.17, 8.49], [-2.04, 10.22, 8.53], [-2.04, 10.22, 10.59], [-4.09, 10.22, 10.59], [-2.04, 8.17, 10.59], [-4.09, 8.17, 12.66], [-2.04, 10.21, 12.63], [-2.05, 10.24, 14.73], [-4.09, 10.22, 14.64], [-2.05, 8.18, 14.71], [-4.1, 8.16, 16.92], [-2.06, 10.33, 16.62], [-6.13, 6.13, 6.6], [0.0, 2.04, 6.53], [-6.13, 4.09, 6.53], [4.09, 8.17, 8.49], [-6.13, 6.13, 8.53], [-6.13, 6.13, 10.59], [0.0, 2.04, 10.59], [-6.13, 4.09, 10.59], [0.0, 0.0, 12.65], [-6.13, 6.14, 12.61], [-6.13, 6.12, 14.73], [-0.0, 2.05, 14.66], [-6.13, 4.1, 14.6], [-8.16, 4.09, 16.99], [-6.14, 6.11, 16.61], [2.04, 6.13, 6.6], [0.0, 6.13, 6.53], [2.04, 4.09, 6.53], [-0.0, 4.09, 8.49], [2.05, 6.13, 8.53], [2.05, 6.13, 10.59], [0.0, 6.13, 10.59], [-6.13, 8.17, 10.59], [0.0, 4.09, 12.65], [2.04, 6.14, 12.63], [2.06, 6.13, 14.73], [0.01, 6.15, 14.66], [-6.13, 8.17, 14.64], [0.04, 4.17, 16.95], [2.06, 6.05, 16.63], [-2.04, 2.04, 6.6], [-4.09, 2.04, 6.53], [2.04, 8.17, 6.53], [-0.0, 8.17, 8.49], [-2.04, 2.04, 8.53], [-2.04, 2.04, 10.59], [-4.09, 2.04, 10.59], [2.05, 8.17, 10.59], [-0.0, 8.17, 12.65], [-2.04, 2.03, 12.62], [-2.03, 2.06, 14.73], [-0.0, 10.21, 14.65], [2.05, 8.18, 14.69], [-0.0, 8.2, 16.76], [-2.08, 2.12, 16.62], [2.32, 4.96, 29.47], [-1.16, 5.17, 29.47], [-3.55, 5.34, 28.62], [0.5, 3.39, 28.62], [-1.35, 1.75, 28.48], [-6.02, 5.53, 28.48], [1.2, 4.55, 26.58], [-2.3, 4.83, 26.58], [1.31, 7.04, 26.17], [-0.72, 2.9, 26.16], [-4.63, 7.45, 25.43], [-7.27, 5.14, 25.43], [-0.74, 3.89, 23.73], [1.87, 6.23, 23.73], [-0.56, 6.35, 22.98], [-4.67, 8.47, 23.0], [-6.56, 6.82, 22.59], [-3.07, 6.54, 22.63], [-4.22, 9.56, 20.62], [0.47, 5.76, 20.57], [-2.0, 5.93, 20.51], [-6.07, 7.92, 20.42], [0.26, 2.23, 19.74], [-4.41, 6.12, 19.76], [-3.81, 2.91, 29.47], [-3.2, 11.3, 29.47], [2.58, 7.38, 28.62], [-1.54, 9.52, 28.62], [-3.4, 7.88, 28.48], [0.11, 7.58, 28.48], [-4.94, 2.51, 26.58], [-4.35, 10.96, 26.58], [-4.82, 5.0, 26.17], [-2.76, 9.03, 26.16], [-2.59, 1.32, 25.43], [-1.14, 7.19, 25.43], [-2.78, 10.02, 23.73], [-4.26, 4.19, 23.73], [-6.69, 4.31, 22.98], [-2.63, 2.33, 23.01], [-0.42, 8.85, 22.58], [3.06, 8.58, 22.64], [-2.18, 3.41, 20.62], [-5.68, 3.68, 20.58], [-4.05, 12.07, 20.5], [0.05, 9.95, 20.4], [-1.8, 8.34, 19.7], [1.73, 8.16, 19.71]], "relaxed_positions_A": [[-2.04, 6.13, 6.6], [-4.09, 6.13, 6.53], [-2.05, 4.09, 6.53], [-4.09, 4.09, 8.49], [-2.04, 6.13, 8.53], [-2.04, 6.13, 10.59], [-4.09, 6.13, 10.59], [-2.04, 4.09, 10.59], [-4.09, 4.08, 12.63], [-2.04, 6.14, 12.63], [-2.05, 6.12, 14.71], [-4.09, 6.13, 14.66], [-2.04, 4.09, 14.62], [-4.07, 4.04, 16.88], [-2.02, 6.07, 16.6], [-2.04, 10.22, 6.6], [-4.09, 10.22, 6.53], [-2.05, 8.17, 6.53], [-4.09, 8.17, 8.49], [-2.04, 10.22, 8.53], [-2.04, 10.22, 10.59], [-4.09, 10.22, 10.59], [-2.04, 8.17, 10.59], [-4.09, 8.17, 12.63], [-2.04, 10.21, 12.63], [-2.06, 10.23, 14.72], [-4.09, 10.22, 14.64], [-2.06, 8.18, 14.69], [-4.1, 8.16, 16.87], [-2.07, 10.3, 16.6], [-6.13, 6.13, 6.6], [0.0, 2.04, 6.53], [-6.13, 4.09, 6.53], [4.09, 8.17, 8.49], [-6.13, 6.13, 8.53], [-6.13, 6.13, 10.59], [0.0, 2.04, 10.59], [-6.13, 4.09, 10.59], [-0.0, 0.0, 12.63], [-6.13, 6.13, 12.63], [-6.13, 6.12, 14.72], [-0.0, 2.05, 14.66], [-6.13, 4.09, 14.62], [-8.19, 4.09, 16.91], [-6.14, 6.1, 16.6], [2.04, 6.13, 6.6], [0.0, 6.13, 6.53], [2.04, 4.09, 6.53], [-0.0, 4.09, 8.49], [2.05, 6.13, 8.53], [2.05, 6.13, 10.59], [0.0, 6.13, 10.59], [-6.13, 8.17, 10.59], [0.0, 4.09, 12.63], [2.04, 6.13, 12.63], [2.05, 6.13, 14.72], [0.0, 6.14, 14.65], [-6.13, 8.17, 14.64], [0.0, 4.14, 16.85], [2.06, 6.07, 16.6], [-2.04, 2.04, 6.6], [-4.09, 2.04, 6.53], [2.04, 8.17, 6.53], [-0.0, 8.17, 8.49], [-2.04, 2.04, 8.53], [-2.04, 2.04, 10.59], [-4.09, 2.04, 10.59], [2.05, 8.17, 10.59], [-0.0, 8.18, 12.62], [-2.05, 2.03, 12.63], [-2.04, 2.05, 14.72], [-0.01, 10.21, 14.66], [2.05, 8.17, 14.69], [-0.02, 8.18, 16.74], [-2.07, 2.1, 16.6], [2.44, 4.99, 29.58], [-1.04, 5.21, 29.58], [-3.43, 5.37, 28.73], [0.62, 3.42, 28.72], [-1.23, 1.79, 28.58], [-5.89, 5.57, 28.59], [1.32, 4.59, 26.69], [-2.18, 4.86, 26.69], [1.43, 7.08, 26.27], [-0.59, 2.94, 26.27], [-4.51, 7.48, 25.54], [-7.15, 5.18, 25.54], [-0.66, 3.89, 23.81], [1.95, 6.27, 23.81], [-0.5, 6.37, 23.12], [-4.61, 8.47, 23.11], [-6.49, 6.82, 22.64], [-2.99, 6.56, 22.63], [-4.25, 9.54, 20.69], [0.43, 5.74, 20.68], [-2.04, 5.92, 20.45], [-6.1, 7.89, 20.44], [0.23, 2.24, 19.76], [-4.46, 6.07, 19.75], [-3.69, 2.95, 29.58], [-3.08, 11.34, 29.58], [2.7, 7.42, 28.73], [-1.42, 9.55, 28.72], [-3.27, 7.92, 28.58], [0.24, 7.61, 28.59], [-4.81, 2.54, 26.69], [-4.22, 10.99, 26.69], [-4.7, 5.03, 26.27], [-2.64, 9.07, 26.27], [-2.46, 1.35, 25.54], [-1.02, 7.22, 25.54], [-2.7, 10.02, 23.81], [-4.19, 4.23, 23.81], [-6.64, 4.32, 23.11], [-2.57, 2.34, 23.12], [-0.35, 8.86, 22.63], [3.13, 8.61, 22.66], [-2.2, 3.39, 20.69], [-5.7, 3.67, 20.68], [-4.07, 12.06, 20.47], [0.02, 9.92, 20.43], [-1.84, 8.37, 19.74], [1.7, 8.12, 19.75]], "largest_force_eV_per_A": 0.038}, "notes_on_the_results": {"warnings": ["In the joined cell, through much of the slab of NiSb₂, some distances between neighbours have changed by about 0.3 Å beyond any strain, so it may no longer have the structure that is named."]}, "run_times": ["structure search with the learned potential PET-MAD and D3 (123 atoms): 352 s on 16 vCPUs (AMD EPYC).", "r²SCAN+rVV10 relaxation of a slab in our DFT code, 2 runs (48 to 123 atoms): 85 to 181 s each on 16 vCPUs (AMD EPYC, Intel Xeon).", "r²SCAN+rVV10 single point of a slab in our DFT code, 2 runs (48 to 123 atoms): 38 to 196 s each on 16 vCPUs (AMD EPYC).", "r²SCAN+rVV10 relaxation of a slab in our DFT code, 3 runs (75 to 123 atoms): 147 to 1,039 s each on 16 vCPUs (AMD EPYC).", "r²SCAN+rVV10 single point of a slab in our DFT code, 3 runs (75 to 123 atoms): 171 to 1,715 s each on 16 vCPUs (AMD EPYC)."]}